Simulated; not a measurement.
{"formula": "CaEu2TaO6", "space_group": "P2_1/c", "property": "magnetic ground state among collinear orders", "method": {"name": "r²SCAN", "program": "dft", "known_error": "On compounds whose moments are Eu's in our tests, it told rightly whether a magnet has a net moment or is an antiferromagnet in 40 of 65, gave a net moment to 25 of the 51 antiferromagnets, and gave moments to all 6 that have no magnetic order. Its competing phases and elements may have used any of our builds. Put on one zero, their energies agreed within 0.13 meV per atom in nine of ten, but about one magnetic run in fifty ended in another state."}, "notes": ["The moments are spins alone, and a site's is that within a sphere whose radius is about 0.4 of its atom's shortest bond.", "The values with spin–orbit coupling rest on a further run, with no atom moved and the spins started along c. All the others leave it out.", "r²SCAN can make the volume of a compound of divalent Eu 5% too small. It also binds trivalent Eu too weakly, by about 0.6 eV for each Eu atom beyond its usual error, in our test against measurement.", "r²SCAN can choose the wrong magnetic order in a metal."], "caution": "Some of these results are doubtful; see the notes after them.", "values": {"magnetic_order": "antiferromagnetic", "kind_of_order_is_decided_in_this_method": false, "net_moment_μB_per_formula_unit": 0.0, "site_moments_μB": {"Eu": [6.32, -6.32]}, "with_spin_orbit": {"sizes_of_spin_moments_μB": {"Eu": 6.3}}, "without_it_on_the_same_k_points": {"sizes_of_spin_moments_μB": {"Eu": 6.32}}, "list_of_orders": [{"order": "the ground state's order (spins opposed in none of the Eu–Eu pairs at 3.97 Å, all at 4.06 Å, all at 4.21 Å, none at 4.23 Å, all at 5.46 Å and all at 5.48 Å)", "energy_meV_per_magnetic_atom": -2.6}, {"order": "parallel spins", "energy_meV_per_magnetic_atom": 0}, {"order": "spins opposed in all of the Eu–Eu pairs at 3.97 Å, none at 4.06 Å, all at 4.21 Å, none at 4.23 Å, all at 5.46 Å and none at 5.48 Å", "energy_meV_per_magnetic_atom": 1.3}, {"order": "spins opposed in half of the Eu–Eu pairs at 3.97 Å, half at 4.06 Å, half at 4.21 Å, half at 4.23 Å, half at 5.46 Å and half at 5.48 Å", "energy_meV_per_magnetic_atom": 1.3}]}, "structure": {"cell": {"a": 5.661, "b": 5.919, "c": 9.897, "beta": 124.55}, "sites": [["Ca", "2a", 0, 0, 0], ["Eu", "4e", 0.2319, 0.0555, 0.7456], ["Ta", "2d", 0.5, 0, 0.5], ["O", "4e", 0.1615, 0.1781, 0.449], ["O", "4e", 0.2604, 0.7189, 0.4331], ["O", "4e", 0.3832, 0.0499, 0.27]], "relaxed_in": "r²SCAN", "starting_structure": "a guess, made by putting other elements into another crystal's structure, and relaxing or resizing it with learned potentials"}, "ground_state": {"method": "r²SCAN", "program": "dft", "energy_above_hull_meV_per_atom": 0}, "notes_on_the_results": {"notes": ["By their coarse meshes of k-points, the list's energies can be several meV off.", "Its Eu has a moment of about 6 μB, which marks it as trivalent, or nearly so. The real trivalent ion has no moment in its ground state, since its orbital moment, which is left out here, cancels its spin. r²SCAN also puts its one empty majority-spin 4f level at or just above the Fermi level, which closes any real gap or makes it far too narrow.", "The magnetic order is undecided, since the lowest states are too close to rank with confidence. One of them has a net moment of 6.5 μB per formula unit, and the values are for another. Spins are parallel out to 3.99 Å, and opposed in all of the Eu–Eu pairs at 4.06 Å and in 1/3 at 4.20 Å. The spins form alternating (001) layers, 4.1 Å apart. The pairs that O bridges at over 140° are Eu–O–Eu at 5.46 Å (156°) and 5.48 Å (152°), all opposed.", "This is the lowest state found from 13 collinear starts. The list's distances and energies, per Eu, are from rougher runs with fewer k-points, on the structure relaxed from parallel spins. With the two compared states relaxed and with the full k-points, this state lies 4.3 meV per Eu below parallel spins. The list leaves out further states, from +1.6 up.", "r²SCAN puts europium's filled 4f states too high, which often closes a gap. In that functional the crystal's electrons nearly fill whole bands, so the real one may well be a semiconductor."]}}